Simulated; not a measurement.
{"formula": "BaAu2Zn3", "space_group": "P6/mmm", "property": "Mössbauer parameters", "of": {"nucleus": "197Au"}, "method": {"name": "r²SCAN", "program": "dft", "known_error": "Those of linear gold(I) were 11 to 38% too small, and those of square-planar gold(III) up to 1.9 mm/s off, most of all where the measured one is near zero."}, "notes": ["Spin–orbit coupling is left out, which can move the gradients at and beside Au. In our tests it moved some heavy elements' by next to nothing, and Bi's in Bi₂Se₃ by over half.", "The line was fitted to shifts from −1.47 to +2.45 mm/s, so one outside that range may be further off."], "structure": {"cell": {"a": 5.832, "c": 4.251}, "sites": [["Ba", "1a", 0, 0, 0], ["Au", "2c", "1/3", "2/3", 0], ["Zn", "3g", 0.5, 0, 0.5]], "relaxed_in": "r²SCAN", "starting_structure": "a calculated one from the Alexandria database"}, "values": {"sites": {"Au": {"isomer_shift_mm_per_s": null, "quadrupole_splitting_mm_per_s": -1.24, "Vzz_1e21_V_per_m2": -11.7, "asymmetry": 0, "Vzz_axis": "along c"}}}, "ground_state": {"method": "r²SCAN", "program": "dft", "energy_above_hull_meV_per_atom": 86, "magnetic_order": "none"}, "notes_on_the_results": {"notes": ["The parameters are for atoms at rest. Velocities are for the γ ray of 77.3 keV. The splitting has the sign of eQVzz, for the ground level's tabulated quadrupole moment Q of +547 mb (Stone, IAEA, INDC(NDS)-0833, 2021).", "At Au the isomer shift comes out as +4.44 mm/s.", "By Löwdin's projections in the DFT code, Au's d orbitals hold 9.75 electrons, and dxy + dx²−y² − (dxz + dyz)/2 − dz² is +0.02, with z along the axis of Vzz. These counts move charge from anions to cations, so they compare only between sites with like neighbours, and to about 0.03 electron. A positive imbalance makes Vzz more positive, but uneven p orbitals, which aren't counted, often outweigh it.", "The isomer shift is against a source in Pt, from the density at the nucleus by a straight line that is fitted to the measured shifts of 12 sites. It misses those by nearly a fifth of their range, so the shift isn't given as a value.", "The remaining notes are on the crystal's structure and ground state.", "The crystal lies 86 meV per atom above another structure of this formula, one from our own calculations in space group Cmcm."]}, "run_times": {"this_property": ["r²SCAN single point with electric field gradients (6 atoms, 3,724 k-points): 15 s on 4 vCPUs (Intel Xeon).", "r²SCAN single point with electric field gradients on a coarser k-mesh as a check (6 atoms, 1,815 k-points): 20 s on 4 vCPUs (Intel Xeon).", "r²SCAN single point (6 atoms, 972 k-points): 29 s on 4 vCPUs (Intel Xeon).", "Together these used 4.3 vCPU-minutes."]}}